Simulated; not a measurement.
{"formula": "Pb4AsPCl2", "space_group": "P2/m", "property": "band gap", "method": {"name": "HSE06, without phonons or spin–orbit coupling, but for the values that name the coupling", "program": "dft", "known_error": "In our tests HSE06 closed several narrow gaps, of up to 0.3 eV, and an optical one of 0.75 eV. A zero can also be false where the real crystal has a lower symmetry."}, "notes": ["The calculation keeps the crystal's symmetry, so it could miss a gap that needs orbitals or charges to order, or atoms to pair."], "caution": "The crystal's structure or ground state is in some doubt; see the notes after the results.", "structure": {"cell": {"a": 7.393, "b": 4.267, "c": 7.563, "beta": 109.02}, "sites": [["Pb", "2m", 0.2651, 0, 0.7819], ["Pb", "2n", 0.2449, 0.5, 0.2201], ["As", "1a", 0, 0, 0], ["P", "1e", 0.5, 0.5, 0], ["Cl", "1f", 0, 0.5, 0.5], ["Cl", "1g", 0.5, 0, 0.5]], "relaxed_in": "r²SCAN+rVV10", "starting_structure": "a calculated one from the Alexandria database"}, "values": {"band_gap_eV": 0.0, "band_gap_with_spin_orbit_eV": 0.0}, "ground_state": {"method": "r²SCAN+rVV10", "program": "dft", "energy_above_hull_meV_per_atom": 1, "band_gap_eV": 0.0, "band_gap_with_spin_orbit_eV": 0.0, "magnetic_order": "none"}, "notes_on_the_results": {"notes": ["The valence and conduction bands overlap, by at least 0.11 eV.", "When HSE06 is made self-consistent with spin–orbit coupling, any gap is still under 0.05 eV.", "The remaining notes are on the crystal's structure and ground state.", "The ground state's bands, in r²SCAN+rVV10, touch or overlap only slightly, and that functional can close a real gap.", "Spin–orbit coupling takes the ground state's density of states at the Fermi level from 0.01 to 0.05 per eV per atom."]}, "run_times": {"this_property": ["HSE06 single point with band energies (8 atoms, 72 k-points, bands at 3 k-points): 17 s on 16 vCPUs (Intel Xeon).", "HSE06+SOC single point with band energies (8 atoms, 72 k-points, bands at 2 k-points): 2.8 min on 16 vCPUs (AMD EPYC).", "Together these used 49 vCPU-minutes."]}}